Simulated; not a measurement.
{"formula": "Au2NbAl", "space_group": "P4/mmm", "property": "orbital make-up of the electronic states", "method": {"name": "r²SCAN, with Löwdin's projections of the states", "program": "our DFT code", "known_error": "In our tests on 61 crystals, our DFT code and VASP agreed within 0.05 eV on a centre and 1 point on a share nine times in ten, but another choice of orbitals often changes a share by 10 to 60% of itself, and typically moves a centre by 0.1 eV, or by 0.3 for an early metal's d and 0.7 for a metal's p."}, "notes": ["Our DFT code projects the states on free atoms' orbitals, made orthogonal by Löwdin's method, and our own script averages over energy, so counts and shares are approximate.", "A shell's centre is the mean energy of the middle 80% of its filled states, over all its element's atoms, and its marks are the means around their 10% and 90% points. Its count includes its share of the bonds, so a formally empty shell has one too.", "Energies are from the Fermi level, and states are counted down to −12 eV, or −17 for Nb 4d and Al 3p. A shell may have gaps between its marks, so its centre is a mean and needn't be a level. Weight in a distant band can pull a mark far out, and the centre too.", "Densities of states are of both spins, and are converged to about 5%, except beside narrow peaks and in dips. Those at the Fermi level are averaged over about 0.1 eV, so beside a steep edge they take in its tail.", "The rest of the states lies in shells that aren't named, such as most elements' outer s, or in no orbital, as between the atoms. Most metals' empty p shells aren't projected on, so their neighbours' counts and shares take in part of that weight.", "These states are calculated without spin–orbit coupling, which would split Au 5d."], "structure": {"cell": {"a": 3.008, "c": 7.368}, "sites": [["Au", "2g", 0, 0, 0.2716], ["Nb", "1c", 0.5, 0.5, 0], ["Al", "1d", 0.5, 0.5, 0.5]], "relaxed_in": "r²SCAN", "starting_structure": "a calculated one from the Alexandria database"}, "values": {"filled_shells": {"Au 5d": {"electrons_per_atom": 9.6, "centre_eV": -5.56, "lower_mark_eV": -7.0, "upper_mark_eV": -3.7}, "Nb 4d": {"electrons_per_atom": 4.3, "centre_eV": -2.07, "lower_mark_eV": -6.0, "upper_mark_eV": -0.3}, "Al 3p": {"electrons_per_atom": 2.5, "centre_eV": -4.84, "lower_mark_eV": -8.9, "upper_mark_eV": -0.7}}, "states_at_the_fermi_level_per_eV_per_atom": 0.5, "mean_states_per_eV_per_atom_in_ranges_from_the_fermi_level": {"−1.5 to 0 eV": 0.62, "−0.3 to 0 eV": 0.66, "0 to 0.3 eV": 0.4, "0 to 1.5 eV": 0.38}, "shares_at_the_fermi_level_percent": {"Nb 4d": 63, "Al 3p": 13, "Au 5d": 12, "the rest": 12}, "states_at_the_fermi_level_per_eV_per_atom_of_its_element": {"Au 5d": 0.13, "Nb 4d": 1.27, "Al 3p": 0.26}}, "ground_state": {"method": "r²SCAN", "program": "our DFT code", "energy_above_hull_meV_per_atom": 63, "magnetic_order": "none"}, "notes_on_the_results": {"notes": ["Within 1.5 eV of the Fermi level the density of states, per eV and atom and averaged over about 0.1 eV, is highest (0.78) at −1.20 eV. It stays above half of that from −2.53 to +0.18 eV, which reaches beyond those 1.5 eV. Within 1.5 eV of the Fermi level it is lowest (0.31) at +0.95 eV."]}, "run_times": {"this_property": ["Our DFT code, r²SCAN single point with density of states (4 atoms, 720 k-points, 4,356-point k-mesh for the density of states): 20 s on 4 vCPUs (AMD EPYC)."]}}